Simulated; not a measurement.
{"formula": "HfZr6Zn5", "space_group": "Immm", "property": "optical response and colour of a metal", "method": {"name": "r²SCAN", "program": "dft", "known_error": "In our tests on 21 metals, its reflectance near 633 nm missed the measured one by 4 percentage points in the median, but by 19 to 28 in copper, TiN and AuAl₂, and in an earlier test by 38 in VN."}, "notes": ["The spectrum is that of independent particles, without local fields or spin–orbit coupling. The free electrons' damping isn't calculated, but taken as 0.1 eV. The transitions between bands are smeared by 0.1 eV, and their lifetimes, which would smooth peaks and dips, are left out.", "A reflectance is a flat surface's at normal incidence, and the colour is that of its mirror reflection in daylight. They and ε are means over polarisations. The film is free-standing and has that mean ε, and the sunlight is AM1.5G. The sphere is far smaller than the wavelength, and a value for a range is a mean over photon energy.", "The lowest plasmon is taken as the first energy at which ε₁ rises through zero with an ε₂ under 2, or under 5 if that zero is sharp. The strongest peak of energy loss can lie far higher. Over 8 eV ε₁ often grazes zero, so the plasmon can be many eV wide, and another zero could have counted. Its energy hasn't been tested against measurement."], "values": {"unscreened_plasma_energy_of_free_electrons_eV": 2.47, "least_unscreened_plasma_energy_over_polarisations_eV": 2.38, "polarisation_of_plasmon_and_onset": "none, as they are those of the mean ε", "lowest_plasmon_eV": 15.14, "interband_onset_eV": null, "reflectance_percent": {"450 nm": 51, "550 nm": 54, "633 nm": 56, "650 nm": 57}, "permittivity_at_633_nm": {"ε1": -2.6, "ε2": 21}, "interband_ε2": {"0.5 eV": 91, "0.75 eV": 58, "1 eV": 43, "1.25 eV": 32, "1.5 eV": 27, "2 eV": 20, "3 eV": 15, "5 eV": 7.5}, "plasmonic_quality_−ε1/ε2_at_633_nm": 0.13, "colour_CIELAB": {"L*": 78, "a*": 1, "b*": 3, "C*": 3}, "sunlight_absorbed_by_an_opaque_piece_percent": 40, "daylight_through_a_10_nm_film_percent": 25, "width_of_hyperbolic_range_eV": 0.0, "absorption_of_a_small_sphere_in_water_um2_per_um3": {"400 to 700 nm": 16, "700 to 1350 nm": 4.9}, "mean_interband_ε2_from_800_to_2500_nm": 46}, "structure": {"cell": {"a": 4.448, "b": 7.688, "c": 13.412}, "sites": [["Hf", "2a", 0, 0, 0], ["Zr", "4h", 0, 0.2303, 0.5], ["Zr", "8l", 0, 0.2589, 0.1685], ["Zn", "2d", 0.5, 0, 0.5], ["Zn", "4i", 0, 0, 0.3246], ["Zn", "4j", 0.5, 0, 0.156]], "relaxed_in": "r²SCAN", "starting_structure": "a calculated one from the Alexandria database"}, "ground_state": {"method": "r²SCAN", "program": "dft", "energy_above_hull_meV_per_atom": 76, "magnetic_order": "none"}, "notes_on_the_results": {"notes": ["The free electrons' plasma energy is 2.47 eV (2.4 along a, 2.4 along b and 2.6 along c). With the transitions between bands, the lowest plasmon lies at 15.14 eV, where the mean ε₁ rises through zero and ε₂, with the free electrons' part, is 0.49.", "The mean ε₂ of the transitions between bands is already over 1 at 0.3 eV, the lowest energy that is looked at, so no onset is given. A clear window, in which it stays under 1 just above the plasmon, is looked for only where the plasmon lies under 5 eV.", "At 633 nm, depending on the polarisation, it reflects 53% along a, 57% along b and 59% along c, a contrast of 6 points.", "The absorption of a small sphere of it in water has no strong, clear peak between 0.5 and 5 eV, but rises to 67 μm² per μm³ by 5 eV. The sphere's plasmon needs ε₁ near −3.5 and a small ε₂.", "From 3.92 eV to 4.88 eV, ε₁ is negative for one polarisation and positive for another, and that is the widest of several such stretches. But to count as hyperbolic it has to be larger in size than ε₂ in both, and no such range is 0.05 eV wide. Within that stretch it comes nearest at 4.20 eV, where ε is −2.2 + 11i along a, 1.3 + 8.1i along b and −2.8 + 10i along c."]}, "run_times": {"this_property": ["r²SCAN single point with independent-particle optics (12 atoms, 300 k-points, 150-point k-mesh for the optics, 182 bands, k·p interpolation between the k-points): 2.0 min on 4 vCPUs (AMD EPYC)."]}}